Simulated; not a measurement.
{"material": "amorphous Ga₀.₉Ta₀.₁O₁.₆ on GaN", "family": "amorphous insulators on GaN and silicon carbide", "design": {"channel": "GaN", "host": "Ga", "guest": "Ta", "share": 0.1, "nitrogen": 0}, "what": "one periodic stack of amorphous Ga₀.₉Ta₀.₁O₁.₆ and GaN(0001), with two interfaces", "formula": "Ga163Ta5H18N120O86", "method": "Quenched from the melt with the learned potential PET-MAD, and partly relaxed in r²SCAN with the channel's inner planes held. The barriers use this stack's line-up, HSE06 edges for the channel, and dielectric-dependent PBE0 edges for the vibrating glass. The channel is two mirrored halves, whose backs are capped with hydrogen and face each other across a gap.", "check_against_measurements": {"summary": "Barriers for holes were compared with 18 photoemission values from three groups, mostly of simple oxides on GaN. A change of insulator within one group's values was 0.63 eV off, against 1.03 eV for predicting no change, but among the metal oxides alone it was hardly better than predicting no change. Barriers for electrons failed the same check (1.6 eV off, no better than no change), and oxynitrides, the interface's own dipole and the other properties are unchecked.", "properties": {"barrier for holes": {"bar": "missed, with an error in a change of 0.63 eV, where 0.5 was allowed and predicting no change gives 1.03", "least_change_taken_as_resolved": "0.65 eV"}}, "failed": {"barrier for electrons": "an error in a change of 1.63 eV, against a bar of 0.50 and 1.60 for predicting no change"}}, "known_limit": "Against 12 measured cases on GaN and SiC, ten of this method's conduction edges were within about 0.8 eV, as often high as low. MgO's was about 3 eV too low, and that of an oxide of Al and Ti 1.5 eV too high. So a change in the barrier for electrons between insulators was no better than predicting none.", "caveats": ["By our own rule, a cell is partly crystallised if its cations' strongest Bragg peak is over half a perfect crystal's. Glassy ones have 0.15 to 0.4 of it, and some lie between.", "The hybrid's gaps of these glasses can miss those of real films by about 2 eV either way. Silica's is 9.9 eV against a measured 8.9 (Afanas'ev and Stesmans, 2000), and MgO's barriers on GaN are 2.3 eV for holes and 0.1 for electrons, against a measured 1.2 and 2.8 (Supardan and colleagues, 2019)."], "against_photoemission": "This very pair wasn't compared. In the check's Ga₂O₃ on GaN, the insulator's conduction edge over the channel's valence edge is 0.38 eV below one group's measured value, and the barrier for holes is within 0.1 eV of one group's measured value. This design may miss by another amount.", "quench_ps": 13.8, "partly_crystallised": false, "strongest_bragg_peak_of_the_cations": 0.299, "barriers_ev": {"electrons": 0.544, "holes": 1.302}, "r2scan_gap_at_one_k_point_ev": 2.134, "largest_force_left_ev_angstrom": 0.072, "structure_from_learned_potential": {"lattice_angstrom": [[9.567, 5.524, 0.0], [-9.567, 5.524, 0.0], [0.0, 0.0, 46.308]], "sites_fractional": [["Ga", 0.998, 0.4971, 0.605], ["Ga", 0.1634, 0.8254, 0.6052], ["Ga", 0.9982, 0.9978, 0.6055], ["Ga", 0.1668, 0.3305, 0.6055], ["Ga", 0.3286, 0.6617, 0.6058], ["Ga", 0.3334, 0.1676, 0.6038], ["Ga", 0.4992, 0.4976, 0.6039], ["Ga", 0.6665, 0.8296, 0.6071], ["Ga", 0.4976, 0.0005, 0.6077], ["Ga", 0.6654, 0.3309, 0.6028], ["Ga", 0.8288, 0.6614, 0.6067], ["Ga", 0.8267, 0.1574, 0.6064], ["N", 0.1645, 0.6617, 0.5908], ["N", 0.3305, 0.9967, 0.5926], ["N", 0.1642, 0.163, 0.5913], ["N", 0.3324, 0.4979, 0.5914], ["N", 0.4984, 0.8326, 0.5945], ["N", 0.4995, 0.3323, 0.5904], ["N", 0.6651, 0.6646, 0.5916], ["N", 0.8311, 0.9949, 0.5918], ["N", 0.6632, 0.1618, 0.5917], ["N", 0.8325, 0.498, 0.5912], ["N", 0.9974, 0.8294, 0.5931], ["N", 0.9959, 0.3269, 0.5934], ["Ga", 0.1666, 0.666, 0.5494], ["Ga", 0.3334, 0.9994, 0.5501], ["Ga", 0.1661, 0.1662, 0.5495], ["Ga", 0.3332, 0.4999, 0.5496], ["Ga", 0.5002, 0.8335, 0.5509], ["Ga", 0.5, 0.3335, 0.5488], ["Ga", 0.6669, 0.6669, 0.5498], ["Ga", 0.8329, 0.9992, 0.55], ["Ga", 0.6661, 0.1654, 0.5497], ["Ga", 0.8337, 0.5005, 0.5495], ["Ga", 0.9995, 0.8327, 0.5503], ["Ga", 0.9992, 0.3322, 0.5504], ["N", 0.0, 0.5, 0.536], ["N", 0.1667, 0.8333, 0.536], ["N", 0.0, 0.0, 0.536], ["N", 0.1667, 0.3333, 0.536], ["N", 0.3333, 0.6667, 0.536], ["N", 0.3333, 0.1667, 0.536], ["N", 0.5, 0.5, 0.536], ["N", 0.6667, 0.8333, 0.536], ["N", 0.5, 0.0, 0.536], ["N", 0.6667, 0.3333, 0.536], ["N", 0.8333, 0.6667, 0.536], ["N", 0.8333, 0.1667, 0.536], ["Ga", 0.0, 0.5, 0.4937], ["Ga", 0.1667, 0.8333, 0.4937], ["Ga", 0.0, 0.0, 0.4937], ["Ga", 0.1667, 0.3333, 0.4937], ["Ga", 0.3333, 0.6667, 0.4937], ["Ga", 0.3333, 0.1667, 0.4937], ["Ga", 0.5, 0.5, 0.4937], ["Ga", 0.6667, 0.8333, 0.4937], ["Ga", 0.5, 0.0, 0.4937], ["Ga", 0.6667, 0.3333, 0.4937], ["Ga", 0.8333, 0.6667, 0.4937], ["Ga", 0.8333, 0.1667, 0.4937], ["N", 0.1667, 0.6667, 0.4799], ["N", 0.3333, 1.0, 0.4799], ["N", 0.1667, 0.1667, 0.4799], ["N", 0.3333, 0.5, 0.4799], ["N", 0.5, 0.8333, 0.4799], ["N", 0.5, 0.3333, 0.4799], ["N", 0.6667, 0.6667, 0.4799], ["N", 0.8333, 1.0, 0.4799], ["N", 0.6667, 0.1667, 0.4799], ["N", 0.8333, 0.5, 0.4799], ["N", 0.0, 0.8333, 0.4799], ["N", 1.0, 0.3333, 0.4799], ["Ga", 0.1667, 0.6667, 0.4376], ["Ga", 0.3333, 1.0, 0.4376], ["Ga", 0.1667, 0.1667, 0.4376], ["Ga", 0.3333, 0.5, 0.4376], ["Ga", 0.5, 0.8333, 0.4376], ["Ga", 0.5, 0.3333, 0.4376], ["Ga", 0.6667, 0.6667, 0.4376], ["Ga", 0.8333, 1.0, 0.4376], ["Ga", 0.6667, 0.1667, 0.4376], ["Ga", 0.8333, 0.5, 0.4376], ["Ga", 0.0, 0.8333, 0.4376], ["Ga", 1.0, 0.3333, 0.4376], ["N", 0.0, 0.5, 0.4238], ["N", 0.1667, 0.8333, 0.4238], ["N", 0.0, 0.0, 0.4238], ["N", 0.1667, 0.3333, 0.4238], ["N", 0.3333, 0.6667, 0.4238], ["N", 0.3333, 0.1667, 0.4238], ["N", 0.5, 0.5, 0.4238], ["N", 0.6667, 0.8333, 0.4238], ["N", 0.5, 0.0, 0.4238], ["N", 0.6667, 0.3333, 0.4238], ["N", 0.8333, 0.6667, 0.4238], ["N", 0.8333, 0.1667, 0.4238], ["Ga", 0.0, 0.5, 0.3816], ["Ga", 0.1667, 0.8333, 0.3816], ["Ga", 0.0, 0.0, 0.3816], ["Ga", 0.1667, 0.3333, 0.3816], ["Ga", 0.3333, 0.6667, 0.3816], ["Ga", 0.3333, 0.1667, 0.3816], ["Ga", 0.5, 0.5, 0.3816], ["Ga", 0.6667, 0.8333, 0.3816], ["Ga", 0.5, 0.0, 0.3816], ["Ga", 0.6667, 0.3333, 0.3816], ["Ga", 0.8333, 0.6667, 0.3816], ["Ga", 0.8333, 0.1667, 0.3816], ["N", 0.1667, 0.6667, 0.3677], ["N", 0.3333, 1.0, 0.3677], ["N", 0.1667, 0.1667, 0.3677], ["N", 0.3333, 0.5, 0.3677], ["N", 0.5, 0.8333, 0.3677], ["N", 0.5, 0.3333, 0.3677], ["N", 0.6667, 0.6667, 0.3677], ["N", 0.8333, 1.0, 0.3677], ["N", 0.6667, 0.1667, 0.3677], ["N", 0.8333, 0.5, 0.3677], ["N", 0.0, 0.8333, 0.3677], ["N", 1.0, 0.3333, 0.3677], ["H", 0.3333, 1.0, 0.3457], ["H", 0.1667, 0.1667, 0.3457], ["H", 0.3333, 0.5, 0.3457], ["H", 0.5, 0.8333, 0.3457], ["H", 0.6667, 0.6667, 0.3457], ["H", 0.6667, 0.1667, 0.3457], ["H", 0.8333, 0.5, 0.3457], ["H", 0.0, 0.8333, 0.3457], ["H", 1.0, 0.3333, 0.3457], ["Ga", 0.0011, 0.5056, 0.9981], ["Ga", 0.1693, 0.8377, 0.9984], ["Ga", 0.0007, 0.0068, 0.999], ["Ga", 0.1699, 0.3368, 0.9991], ["Ga", 0.3346, 0.6678, 0.0012], ["Ga", 0.3336, 0.1698, 0.0014], ["Ga", 0.5034, 0.5028, 0.0005], ["Ga", 0.6691, 0.8404, 0.0008], ["Ga", 0.5002, 0.0056, 0.0011], ["Ga", 0.6664, 0.3337, 0.002], ["Ga", 0.8343, 0.6716, 0.9985], ["Ga", 0.8354, 0.1739, 0.0004], ["N", 0.1673, 0.6705, 0.0131], ["N", 0.3314, 0.0018, 0.0147], ["N", 0.1671, 0.1704, 0.014], ["N", 0.3364, 0.5009, 0.0142], ["N", 0.5004, 0.8373, 0.0136], ["N", 0.5006, 0.3362, 0.0144], ["N", 0.668, 0.6719, 0.0137], ["N", 0.8342, 0.0057, 0.0141], ["N", 0.6678, 0.1686, 0.0151], ["N", 0.834, 0.5051, 0.0135], ["N", 0.002, 0.8384, 0.0122], ["N", 0.0044, 0.3402, 0.0131], ["Ga", 0.1662, 0.6672, 0.0555], ["Ga", 0.3325, 0.9996, 0.0562], ["Ga", 0.1664, 0.1672, 0.0559], ["Ga", 0.3336, 0.4994, 0.0561], ["Ga", 0.5002, 0.8339, 0.056], ["Ga", 0.5, 0.3337, 0.0564], ["Ga", 0.6672, 0.6673, 0.0558], ["Ga", 0.8338, 0.0009, 0.056], ["Ga", 0.667, 0.1666, 0.0566], ["Ga", 0.8342, 0.5014, 0.0556], ["Ga", 0.0005, 0.8342, 0.055], ["Ga", 0.0011, 0.3347, 0.0554], ["N", 0.0, 0.5, 0.0699], ["N", 0.1667, 0.8333, 0.0699], ["N", 0.0, 0.0, 0.0699], ["N", 0.1667, 0.3333, 0.0699], ["N", 0.3333, 0.6667, 0.0699], ["N", 0.3333, 0.1667, 0.0699], ["N", 0.5, 0.5, 0.0699], ["N", 0.6667, 0.8333, 0.0699], ["N", 0.5, 0.0, 0.0699], ["N", 0.6667, 0.3333, 0.0699], ["N", 0.8333, 0.6667, 0.0699], ["N", 0.8333, 0.1667, 0.0699], ["Ga", 0.0, 0.5, 0.1122], ["Ga", 0.1667, 0.8333, 0.1122], ["Ga", 0.0, 0.0, 0.1122], ["Ga", 0.1667, 0.3333, 0.1122], ["Ga", 0.3333, 0.6667, 0.1122], ["Ga", 0.3333, 0.1667, 0.1122], ["Ga", 0.5, 0.5, 0.1122], ["Ga", 0.6667, 0.8333, 0.1122], ["Ga", 0.5, 0.0, 0.1122], ["Ga", 0.6667, 0.3333, 0.1122], ["Ga", 0.8333, 0.6667, 0.1122], ["Ga", 0.8333, 0.1667, 0.1122], ["N", 0.1667, 0.6667, 0.126], ["N", 0.3333, 1.0, 0.126], ["N", 0.1667, 0.1667, 0.126], ["N", 0.3333, 0.5, 0.126], ["N", 0.5, 0.8333, 0.126], ["N", 0.5, 0.3333, 0.126], ["N", 0.6667, 0.6667, 0.126], ["N", 0.8333, 1.0, 0.126], ["N", 0.6667, 0.1667, 0.126], ["N", 0.8333, 0.5, 0.126], ["N", 0.0, 0.8333, 0.126], ["N", 1.0, 0.3333, 0.126], ["Ga", 0.1667, 0.6667, 0.1683], ["Ga", 0.3333, 1.0, 0.1683], ["Ga", 0.1667, 0.1667, 0.1683], ["Ga", 0.3333, 0.5, 0.1683], ["Ga", 0.5, 0.8333, 0.1683], ["Ga", 0.5, 0.3333, 0.1683], ["Ga", 0.6667, 0.6667, 0.1683], ["Ga", 0.8333, 1.0, 0.1683], ["Ga", 0.6667, 0.1667, 0.1683], ["Ga", 0.8333, 0.5, 0.1683], ["Ga", 0.0, 0.8333, 0.1683], ["Ga", 1.0, 0.3333, 0.1683], ["N", 0.0, 0.5, 0.1821], ["N", 0.1667, 0.8333, 0.1821], ["N", 0.0, 0.0, 0.1821], ["N", 0.1667, 0.3333, 0.1821], ["N", 0.3333, 0.6667, 0.1821], ["N", 0.3333, 0.1667, 0.1821], ["N", 0.5, 0.5, 0.1821], ["N", 0.6667, 0.8333, 0.1821], ["N", 0.5, 0.0, 0.1821], ["N", 0.6667, 0.3333, 0.1821], ["N", 0.8333, 0.6667, 0.1821], ["N", 0.8333, 0.1667, 0.1821], ["Ga", 0.0, 0.5, 0.2243], ["Ga", 0.1667, 0.8333, 0.2243], ["Ga", 0.0, 0.0, 0.2243], ["Ga", 0.1667, 0.3333, 0.2243], ["Ga", 0.3333, 0.6667, 0.2243], ["Ga", 0.3333, 0.1667, 0.2243], ["Ga", 0.5, 0.5, 0.2243], ["Ga", 0.6667, 0.8333, 0.2243], ["Ga", 0.5, 0.0, 0.2243], ["Ga", 0.6667, 0.3333, 0.2243], ["Ga", 0.8333, 0.6667, 0.2243], ["Ga", 0.8333, 0.1667, 0.2243], ["N", 0.1667, 0.6667, 0.2382], ["N", 0.3333, 1.0, 0.2382], ["N", 0.1667, 0.1667, 0.2382], ["N", 0.3333, 0.5, 0.2382], ["N", 0.5, 0.8333, 0.2382], ["N", 0.5, 0.3333, 0.2382], ["N", 0.6667, 0.6667, 0.2382], ["N", 0.8333, 1.0, 0.2382], ["N", 0.6667, 0.1667, 0.2382], ["N", 0.8333, 0.5, 0.2382], ["N", 0.0, 0.8333, 0.2382], ["N", 1.0, 0.3333, 0.2382], ["H", 0.3333, 1.0, 0.2602], ["H", 0.1667, 0.1667, 0.2602], ["H", 0.3333, 0.5, 0.2602], ["H", 0.5, 0.8333, 0.2602], ["H", 0.6667, 0.6667, 0.2602], ["H", 0.6667, 0.1667, 0.2602], ["H", 0.8333, 0.5, 0.2602], ["H", 0.0, 0.8333, 0.2602], ["H", 1.0, 0.3333, 0.2602], ["O", 0.6803, 0.855, 0.96], ["Ga", 0.511, 0.3372, 0.6616], ["O", 0.0297, 0.7343, 0.9055], ["O", 0.6687, 0.4871, 0.6878], ["O", 0.243, 0.4313, 0.7417], ["O", 0.99, 0.0449, 0.9608], ["Ga", 0.7096, 0.5895, 0.8294], ["Ga", 0.4152, 0.5142, 0.8214], ["Ga", 0.761, 0.7902, 0.7344], ["O", 0.7192, 0.3041, 0.8585], ["Ga", 0.6434, 0.4784, 0.7684], ["Ga", 0.134, 0.0198, 0.8782], ["Ga", 0.7139, 0.0383, 0.8156], ["O", 0.1647, 0.4858, 0.6898], ["O", 0.9866, 0.5109, 0.9587], ["Ga", 0.4246, 0.9054, 0.7247], ["Ga", 0.016, 0.7469, 0.8606], ["Ga", 0.8191, 0.029, 0.9419], ["O", 0.335, 0.87, 0.9151], ["Ga", 0.3067, 0.1406, 0.7158], ["Ga", 0.2696, 0.3136, 0.7672], ["Ga", 0.7944, 0.0937, 0.7238], ["Ga", 0.8343, 0.5005, 0.6674], ["O", 0.4707, 0.4225, 0.7506], ["O", 0.3441, 0.0069, 0.7379], ["O", 0.4783, 0.2306, 0.6962], ["Ga", 0.5932, 0.4022, 0.9382], ["O", 0.2942, 0.6234, 0.6447], ["O", 0.0768, 0.5042, 0.7835], ["O", 0.8152, 0.6917, 0.9595], ["O", 0.1863, 0.8503, 0.9578], ["O", 0.4717, 0.9289, 0.8636], ["O", 0.8975, 0.7185, 0.8215], ["O", 0.5832, 0.9043, 0.7926], ["Ta", 0.383, 0.9732, 0.8359], ["O", 0.3397, 0.3378, 0.8048], ["O", 0.2365, 0.1502, 0.7508], ["Ga", 0.9476, 0.7433, 0.7834], ["O", 0.8185, 0.2292, 0.8009], ["Ga", 0.8614, 0.6562, 0.9233], ["O", 0.1913, 0.3423, 0.9589], ["O", 0.589, 0.6001, 0.8004], ["O", 0.6605, 0.7119, 0.8521], ["O", 0.9988, 0.3078, 0.8618], ["Ga", 0.9732, 0.3184, 0.777], ["Ga", 0.8332, 0.9701, 0.667], ["O", 0.2863, 0.0458, 0.805], ["Ga", 0.8533, 0.1459, 0.8865], ["Ga", 0.2191, 0.9814, 0.7682], ["O", 0.207, 0.02, 0.6853], ["Ta", 0.2357, 0.6805, 0.7823], ["O", 0.1226, 0.7687, 0.7728], ["Ga", 0.0983, 0.3206, 0.7132], ["O", 0.343, 0.1888, 0.6437], ["O", 0.4134, 0.1628, 0.8528], ["Ta", 0.3517, 0.036, 0.9378], ["O", 0.5832, 0.4579, 0.8549], ["O", 0.0717, 0.2231, 0.7826], ["O", 0.6892, 0.8146, 0.6464], ["O", 0.5295, 0.5095, 0.9598], ["O", 0.7656, 0.0293, 0.8548], ["Ga", 0.7002, 0.2882, 0.8181], ["Ga", 0.5565, 0.2936, 0.877], ["O", 0.1634, 0.1692, 0.854], ["O", 0.9534, 0.8798, 0.869], ["O", 0.1746, 0.5686, 0.9134], ["O", 0.7699, 0.4655, 0.9188], ["O", 0.3451, 0.7521, 0.7492], ["Ga", 0.162, 0.7187, 0.9279], ["O", 0.6915, 0.0072, 0.9108], ["O", 0.4995, 0.1364, 0.9086], ["O", 0.7715, 0.1013, 0.6444], ["Ga", 0.1707, 0.154, 0.6633], ["Ga", 0.5553, 0.7385, 0.7838], ["O", 0.4985, 0.3798, 0.9046], ["O", 0.8617, 0.3003, 0.9061], ["O", 0.4651, 0.577, 0.691], ["Ga", 0.833, 0.3531, 0.9422], ["O", 0.3309, 0.6361, 0.9625], ["Ga", 0.8127, 0.8885, 0.8491], ["O", 0.3318, 0.1676, 0.9615], ["Ga", 0.3175, 0.4874, 0.665], ["Ga", 0.6549, 0.3417, 0.7138], ["O", 0.6095, 0.0244, 0.7114], ["Ga", 0.3115, 0.9568, 0.6668], ["Ga", 0.2981, 0.1889, 0.8277], ["O", 0.1918, 0.3249, 0.6448], ["O", 0.4982, 0.4895, 0.6446], ["Ga", 0.6371, 0.6896, 0.942], ["O", 0.9929, 0.5157, 0.6445], ["O", 0.4878, 0.0279, 0.6489], ["O", 0.3066, 0.8146, 0.6918], ["O", 0.8046, 0.6333, 0.6458], ["O", 0.1965, 0.9093, 0.858], ["O", 0.7001, 0.4422, 0.8043], ["O", 0.2133, 0.3372, 0.9074], ["Ga", 0.9513, 0.0339, 0.7793], ["O", 0.2182, 0.2585, 0.6976], ["O", 0.9772, 0.5717, 0.8548], ["Ga", 0.5553, 0.5667, 0.8833], ["O", 0.8281, 0.186, 0.9607], ["O", 0.8213, 0.9721, 0.7485], ["O", 0.2973, 0.8029, 0.8148], ["O", 0.6609, 0.3178, 0.9624], ["O", 0.993, 0.6146, 0.6922], ["O", 0.5713, 0.7125, 0.7446], ["Ga", 0.52, 0.9724, 0.9013], ["Ga", 0.6666, 0.1607, 0.6649], ["O", 0.5623, 0.1002, 0.8173], ["O", 0.4761, 0.0209, 0.9625], ["Ta", 0.2862, 0.5115, 0.9315], ["O", 0.9545, 0.0944, 0.9104], ["O", 0.0019, 0.022, 0.6456], ["O", 0.8384, 0.9566, 0.8104], ["O", 0.7941, 0.6677, 0.758], ["O", 0.9396, 0.2718, 0.7373], ["O", 0.9109, 0.1126, 0.6937], ["O", 0.2014, 0.0684, 0.9147], ["O", 0.0268, 0.9263, 0.7712], ["O", 0.7777, 0.8024, 0.6953], ["O", 0.6952, 0.3636, 0.7503], ["Ta", 0.1492, 0.6407, 0.6732], ["Ga", 0.4314, 0.5424, 0.7296], ["O", 0.719, 0.6818, 0.9079], ["Ga", 0.6626, 0.6509, 0.6698], ["O", 0.6562, 0.3202, 0.6429], ["Ga", 0.1754, 0.3377, 0.8686], ["Ga", 0.1243, 0.1733, 0.9334], ["O", 0.1838, 0.8053, 0.6444], ["O", 0.3641, 0.6106, 0.7954], ["Ga", 0.9079, 0.4113, 0.8735], ["O", 0.7713, 0.3116, 0.689], ["O", 0.4663, 0.6182, 0.9135], ["O", 0.3485, 0.4877, 0.8577]]}, "structure_after_r2scan": {"lattice_angstrom": [[9.567, 5.524, 0.0], [-9.567, 5.524, 0.0], [0.0, 0.0, 46.308]], "sites_fractional": [["Ga", 0.9982, 0.4972, 0.6052], ["Ga", 0.1637, 0.8254, 0.6052], ["Ga", 0.9983, 0.9979, 0.6057], ["Ga", 0.1669, 0.3305, 0.6057], ["Ga", 0.3285, 0.6614, 0.6058], ["Ga", 0.3331, 0.1673, 0.604], ["Ga", 0.4992, 0.4974, 0.6041], ["Ga", 0.6666, 0.8291, 0.6071], ["Ga", 0.4976, 0.0004, 0.6081], ["Ga", 0.6657, 0.3307, 0.603], ["Ga", 0.8289, 0.6611, 0.6068], ["Ga", 0.8264, 0.157, 0.6068], ["N", 0.1646, 0.6617, 0.5909], ["N", 0.3309, 0.9968, 0.5927], ["N", 0.1644, 0.1632, 0.5914], ["N", 0.3325, 0.4978, 0.5914], ["N", 0.4984, 0.8325, 0.5945], ["N", 0.4995, 0.3319, 0.5905], ["N", 0.6652, 0.6643, 0.5916], ["N", 0.8311, 0.995, 0.5919], ["N", 0.6631, 0.1615, 0.5918], ["N", 0.8326, 0.4979, 0.5913], ["N", 0.9976, 0.8294, 0.5932], ["N", 0.9958, 0.3267, 0.5935], ["Ga", 0.1665, 0.666, 0.5494], ["Ga", 0.3335, 0.9994, 0.5501], ["Ga", 0.1661, 0.1662, 0.5496], ["Ga", 0.3332, 0.4999, 0.5496], ["Ga", 0.5001, 0.8336, 0.5509], ["Ga", 0.5, 0.3335, 0.5489], ["Ga", 0.667, 0.6669, 0.5499], ["Ga", 0.833, 0.9993, 0.55], ["Ga", 0.6661, 0.1653, 0.5498], ["Ga", 0.8337, 0.5006, 0.5496], ["Ga", 0.9994, 0.8327, 0.5504], ["Ga", 0.9992, 0.3322, 0.5505], ["N", 0.0, 0.5, 0.536], ["N", 0.1667, 0.8333, 0.536], ["N", 0.0, 0.0, 0.536], ["N", 0.1667, 0.3333, 0.536], ["N", 0.3333, 0.6667, 0.536], ["N", 0.3333, 0.1667, 0.536], ["N", 0.5, 0.5, 0.536], ["N", 0.6667, 0.8333, 0.536], ["N", 0.5, 0.0, 0.536], ["N", 0.6667, 0.3333, 0.536], ["N", 0.8333, 0.6667, 0.536], ["N", 0.8333, 0.1667, 0.536], ["Ga", 0.0, 0.5, 0.4937], ["Ga", 0.1667, 0.8333, 0.4937], ["Ga", 0.0, 0.0, 0.4937], ["Ga", 0.1667, 0.3333, 0.4937], ["Ga", 0.3333, 0.6667, 0.4937], ["Ga", 0.3333, 0.1667, 0.4937], ["Ga", 0.5, 0.5, 0.4937], ["Ga", 0.6667, 0.8333, 0.4937], ["Ga", 0.5, 0.0, 0.4937], ["Ga", 0.6667, 0.3333, 0.4937], ["Ga", 0.8333, 0.6667, 0.4937], ["Ga", 0.8333, 0.1667, 0.4937], ["N", 0.1667, 0.6667, 0.4799], ["N", 0.3333, 1.0, 0.4799], ["N", 0.1667, 0.1667, 0.4799], ["N", 0.3333, 0.5, 0.4799], ["N", 0.5, 0.8333, 0.4799], ["N", 0.5, 0.3333, 0.4799], ["N", 0.6667, 0.6667, 0.4799], ["N", 0.8333, 1.0, 0.4799], ["N", 0.6667, 0.1667, 0.4799], ["N", 0.8333, 0.5, 0.4799], ["N", 0.0, 0.8333, 0.4799], ["N", 1.0, 0.3333, 0.4799], ["Ga", 0.1667, 0.6667, 0.4376], ["Ga", 0.3333, 1.0, 0.4376], ["Ga", 0.1667, 0.1667, 0.4376], ["Ga", 0.3333, 0.5, 0.4376], ["Ga", 0.5, 0.8333, 0.4376], ["Ga", 0.5, 0.3333, 0.4376], ["Ga", 0.6667, 0.6667, 0.4376], ["Ga", 0.8333, 1.0, 0.4376], ["Ga", 0.6667, 0.1667, 0.4376], ["Ga", 0.8333, 0.5, 0.4376], ["Ga", 0.0, 0.8333, 0.4376], ["Ga", 1.0, 0.3333, 0.4376], ["N", 0.0, 0.5, 0.4238], ["N", 0.1667, 0.8333, 0.4238], ["N", 0.0, 0.0, 0.4238], ["N", 0.1667, 0.3333, 0.4238], ["N", 0.3333, 0.6667, 0.4238], ["N", 0.3333, 0.1667, 0.4238], ["N", 0.5, 0.5, 0.4238], ["N", 0.6667, 0.8333, 0.4238], ["N", 0.5, 0.0, 0.4238], ["N", 0.6667, 0.3333, 0.4238], ["N", 0.8333, 0.6667, 0.4238], ["N", 0.8333, 0.1667, 0.4238], ["Ga", 0.0, 0.5, 0.3816], ["Ga", 0.1667, 0.8333, 0.3816], ["Ga", 0.0, 0.0, 0.3816], ["Ga", 0.1667, 0.3333, 0.3816], ["Ga", 0.3333, 0.6667, 0.3816], ["Ga", 0.3333, 0.1667, 0.3816], ["Ga", 0.5, 0.5, 0.3816], ["Ga", 0.6667, 0.8333, 0.3816], ["Ga", 0.5, 0.0, 0.3816], ["Ga", 0.6667, 0.3333, 0.3816], ["Ga", 0.8333, 0.6667, 0.3816], ["Ga", 0.8333, 0.1667, 0.3816], ["N", 0.1667, 0.6667, 0.3677], ["N", 0.3333, 1.0, 0.3677], ["N", 0.1667, 0.1667, 0.3677], ["N", 0.3333, 0.5, 0.3677], ["N", 0.5, 0.8333, 0.3677], ["N", 0.5, 0.3333, 0.3677], ["N", 0.6667, 0.6667, 0.3677], ["N", 0.8333, 1.0, 0.3677], ["N", 0.6667, 0.1667, 0.3677], ["N", 0.8333, 0.5, 0.3677], ["N", 0.0, 0.8333, 0.3677], ["N", 1.0, 0.3333, 0.3677], ["H", 0.3333, 1.0, 0.3457], ["H", 0.1667, 0.1667, 0.3457], ["H", 0.3333, 0.5, 0.3457], ["H", 0.5, 0.8333, 0.3457], ["H", 0.6667, 0.6667, 0.3457], ["H", 0.6667, 0.1667, 0.3457], ["H", 0.8333, 0.5, 0.3457], ["H", 0.0, 0.8333, 0.3457], ["H", 1.0, 0.3333, 0.3457], ["Ga", 0.0008, 0.5055, 0.9982], ["Ga", 0.1696, 0.8375, 0.9985], ["Ga", 0.001, 0.0071, 0.9992], ["Ga", 0.1701, 0.3367, 0.9992], ["Ga", 0.3345, 0.667, 0.0013], ["Ga", 0.3338, 0.1696, 0.0016], ["Ga", 0.5036, 0.5026, 0.0007], ["Ga", 0.6695, 0.8403, 0.0008], ["Ga", 0.5004, 0.0056, 0.0011], ["Ga", 0.6669, 0.3339, 0.0021], ["Ga", 0.8344, 0.6716, 0.9984], ["Ga", 0.8356, 0.1739, 0.0004], ["N", 0.1676, 0.6704, 0.0131], ["N", 0.3317, 0.0017, 0.0147], ["N", 0.1675, 0.1706, 0.0141], ["N", 0.3366, 0.5007, 0.0143], ["N", 0.5007, 0.8371, 0.0135], ["N", 0.5011, 0.3363, 0.0145], ["N", 0.6684, 0.6722, 0.0137], ["N", 0.8344, 0.0058, 0.0141], ["N", 0.6681, 0.1687, 0.0151], ["N", 0.8342, 0.5054, 0.0135], ["N", 0.0023, 0.8385, 0.0121], ["N", 0.0046, 0.3402, 0.0131], ["Ga", 0.1661, 0.6671, 0.0555], ["Ga", 0.3325, 0.9996, 0.0562], ["Ga", 0.1664, 0.1672, 0.0559], ["Ga", 0.3335, 0.4993, 0.0561], ["Ga", 0.5003, 0.834, 0.0559], ["Ga", 0.5, 0.3338, 0.0564], ["Ga", 0.6673, 0.6674, 0.0558], ["Ga", 0.8337, 0.001, 0.056], ["Ga", 0.667, 0.1666, 0.0566], ["Ga", 0.8341, 0.5015, 0.0556], ["Ga", 0.0005, 0.8341, 0.055], ["Ga", 0.0011, 0.3347, 0.0554], ["N", 0.0, 0.5, 0.0699], ["N", 0.1667, 0.8333, 0.0699], ["N", 0.0, 0.0, 0.0699], ["N", 0.1667, 0.3333, 0.0699], ["N", 0.3333, 0.6667, 0.0699], ["N", 0.3333, 0.1667, 0.0699], ["N", 0.5, 0.5, 0.0699], ["N", 0.6667, 0.8333, 0.0699], ["N", 0.5, 0.0, 0.0699], ["N", 0.6667, 0.3333, 0.0699], ["N", 0.8333, 0.6667, 0.0699], ["N", 0.8333, 0.1667, 0.0699], ["Ga", 0.0, 0.5, 0.1122], ["Ga", 0.1667, 0.8333, 0.1122], ["Ga", 0.0, 0.0, 0.1122], ["Ga", 0.1667, 0.3333, 0.1122], ["Ga", 0.3333, 0.6667, 0.1122], ["Ga", 0.3333, 0.1667, 0.1122], ["Ga", 0.5, 0.5, 0.1122], ["Ga", 0.6667, 0.8333, 0.1122], ["Ga", 0.5, 0.0, 0.1122], ["Ga", 0.6667, 0.3333, 0.1122], ["Ga", 0.8333, 0.6667, 0.1122], ["Ga", 0.8333, 0.1667, 0.1122], ["N", 0.1667, 0.6667, 0.126], ["N", 0.3333, 1.0, 0.126], ["N", 0.1667, 0.1667, 0.126], ["N", 0.3333, 0.5, 0.126], ["N", 0.5, 0.8333, 0.126], ["N", 0.5, 0.3333, 0.126], ["N", 0.6667, 0.6667, 0.126], ["N", 0.8333, 1.0, 0.126], ["N", 0.6667, 0.1667, 0.126], ["N", 0.8333, 0.5, 0.126], ["N", 0.0, 0.8333, 0.126], ["N", 1.0, 0.3333, 0.126], ["Ga", 0.1667, 0.6667, 0.1683], ["Ga", 0.3333, 1.0, 0.1683], ["Ga", 0.1667, 0.1667, 0.1683], ["Ga", 0.3333, 0.5, 0.1683], ["Ga", 0.5, 0.8333, 0.1683], ["Ga", 0.5, 0.3333, 0.1683], ["Ga", 0.6667, 0.6667, 0.1683], ["Ga", 0.8333, 1.0, 0.1683], ["Ga", 0.6667, 0.1667, 0.1683], ["Ga", 0.8333, 0.5, 0.1683], ["Ga", 0.0, 0.8333, 0.1683], ["Ga", 1.0, 0.3333, 0.1683], ["N", 0.0, 0.5, 0.1821], ["N", 0.1667, 0.8333, 0.1821], ["N", 0.0, 0.0, 0.1821], ["N", 0.1667, 0.3333, 0.1821], ["N", 0.3333, 0.6667, 0.1821], ["N", 0.3333, 0.1667, 0.1821], ["N", 0.5, 0.5, 0.1821], ["N", 0.6667, 0.8333, 0.1821], ["N", 0.5, 0.0, 0.1821], ["N", 0.6667, 0.3333, 0.1821], ["N", 0.8333, 0.6667, 0.1821], ["N", 0.8333, 0.1667, 0.1821], ["Ga", 0.0, 0.5, 0.2243], ["Ga", 0.1667, 0.8333, 0.2243], ["Ga", 0.0, 0.0, 0.2243], ["Ga", 0.1667, 0.3333, 0.2243], ["Ga", 0.3333, 0.6667, 0.2243], ["Ga", 0.3333, 0.1667, 0.2243], ["Ga", 0.5, 0.5, 0.2243], ["Ga", 0.6667, 0.8333, 0.2243], ["Ga", 0.5, 0.0, 0.2243], ["Ga", 0.6667, 0.3333, 0.2243], ["Ga", 0.8333, 0.6667, 0.2243], ["Ga", 0.8333, 0.1667, 0.2243], ["N", 0.1667, 0.6667, 0.2382], ["N", 0.3333, 1.0, 0.2382], ["N", 0.1667, 0.1667, 0.2382], ["N", 0.3333, 0.5, 0.2382], ["N", 0.5, 0.8333, 0.2382], ["N", 0.5, 0.3333, 0.2382], ["N", 0.6667, 0.6667, 0.2382], ["N", 0.8333, 1.0, 0.2382], ["N", 0.6667, 0.1667, 0.2382], ["N", 0.8333, 0.5, 0.2382], ["N", 0.0, 0.8333, 0.2382], ["N", 1.0, 0.3333, 0.2382], ["H", 0.3333, 1.0, 0.2602], ["H", 0.1667, 0.1667, 0.2602], ["H", 0.3333, 0.5, 0.2602], ["H", 0.5, 0.8333, 0.2602], ["H", 0.6667, 0.6667, 0.2602], ["H", 0.6667, 0.1667, 0.2602], ["H", 0.8333, 0.5, 0.2602], ["H", 0.0, 0.8333, 0.2602], ["H", 1.0, 0.3333, 0.2602], ["O", 0.6831, 0.8546, 0.9599], ["Ga", 0.5115, 0.3368, 0.6616], ["O", 0.0298, 0.7334, 0.9052], ["O", 0.6698, 0.4882, 0.688], ["O", 0.2457, 0.4337, 0.7421], ["O", 0.9908, 0.0456, 0.9609], ["Ga", 0.7122, 0.5912, 0.8294], ["Ga", 0.4175, 0.5158, 0.8212], ["Ga", 0.7642, 0.7921, 0.7347], ["O", 0.7295, 0.3103, 0.8586], ["Ga", 0.6456, 0.4805, 0.7687], ["Ga", 0.136, 0.0195, 0.8784], ["Ga", 0.7172, 0.0402, 0.8158], ["O", 0.1667, 0.4883, 0.6901], ["O", 0.9861, 0.5109, 0.9588], ["Ga", 0.4275, 0.9073, 0.7246], ["Ga", 0.0215, 0.7476, 0.8602], ["Ga", 0.8215, 0.0296, 0.9417], ["O", 0.3365, 0.8696, 0.9152], ["Ga", 0.3075, 0.1406, 0.716], ["Ga", 0.2729, 0.315, 0.7674], ["Ga", 0.7973, 0.0944, 0.7237], ["Ga", 0.8346, 0.4997, 0.6675], ["O", 0.4729, 0.4244, 0.7507], ["O", 0.3475, 0.009, 0.7378], ["O", 0.4788, 0.232, 0.6963], ["Ga", 0.5935, 0.4012, 0.9383], ["O", 0.2941, 0.6235, 0.6448], ["O", 0.0797, 0.5059, 0.7836], ["O", 0.8146, 0.6881, 0.9593], ["O", 0.1893, 0.8494, 0.9579], ["O", 0.4722, 0.9248, 0.8639], ["O", 0.9021, 0.7138, 0.8218], ["O", 0.5873, 0.9058, 0.7927], ["Ta", 0.3876, 0.9736, 0.8361], ["O", 0.3417, 0.3386, 0.805], ["O", 0.2386, 0.1511, 0.7509], ["Ga", 0.9514, 0.7439, 0.7835], ["O", 0.8228, 0.2318, 0.8009], ["Ga", 0.8616, 0.6536, 0.923], ["O", 0.1926, 0.3415, 0.9591], ["O", 0.5916, 0.6012, 0.8003], ["O", 0.663, 0.7136, 0.8519], ["O", 0.0058, 0.3073, 0.8616], ["Ga", 0.9763, 0.3203, 0.777], ["Ga", 0.8335, 0.9681, 0.6672], ["O", 0.2945, 0.0492, 0.8048], ["Ga", 0.8572, 0.1478, 0.8866], ["Ga", 0.2227, 0.983, 0.7684], ["O", 0.2066, 0.0204, 0.6857], ["Ta", 0.2386, 0.6822, 0.7821], ["O", 0.1266, 0.771, 0.7723], ["Ga", 0.102, 0.3243, 0.7137], ["O", 0.3426, 0.1885, 0.6439], ["O", 0.4235, 0.1658, 0.8526], ["Ta", 0.3542, 0.036, 0.9378], ["O", 0.5933, 0.4611, 0.8558], ["O", 0.0744, 0.2249, 0.7823], ["O", 0.6902, 0.8139, 0.6463], ["O", 0.5305, 0.509, 0.9599], ["O", 0.7687, 0.0311, 0.855], ["Ga", 0.7045, 0.2901, 0.8184], ["Ga", 0.5652, 0.2968, 0.8775], ["O", 0.1725, 0.1717, 0.8546], ["O", 0.9568, 0.8802, 0.8684], ["O", 0.1764, 0.5693, 0.9134], ["O", 0.7686, 0.4626, 0.9186], ["O", 0.3503, 0.7551, 0.7492], ["Ga", 0.163, 0.7191, 0.9275], ["O", 0.6948, 0.0102, 0.9109], ["O", 0.5029, 0.1349, 0.9084], ["O", 0.7724, 0.1019, 0.6449], ["Ga", 0.1706, 0.1547, 0.6637], ["Ga", 0.5582, 0.7399, 0.7838], ["O", 0.4993, 0.3773, 0.9048], ["O", 0.8735, 0.3058, 0.906], ["O", 0.4662, 0.5783, 0.6911], ["Ga", 0.8344, 0.3531, 0.9418], ["O", 0.3329, 0.6343, 0.9627], ["Ga", 0.8149, 0.89, 0.8493], ["O", 0.3332, 0.1658, 0.9618], ["Ga", 0.3185, 0.4885, 0.6651], ["Ga", 0.655, 0.3435, 0.714], ["O", 0.6124, 0.0275, 0.711], ["Ga", 0.3111, 0.958, 0.6669], ["Ga", 0.306, 0.1907, 0.8279], ["O", 0.1926, 0.3257, 0.645], ["O", 0.4993, 0.4893, 0.6447], ["Ga", 0.6387, 0.6889, 0.9419], ["O", 0.9933, 0.5157, 0.6446], ["O", 0.4879, 0.0286, 0.6492], ["O", 0.3069, 0.816, 0.6919], ["O", 0.8053, 0.633, 0.6459], ["O", 0.2017, 0.9122, 0.858], ["O", 0.6996, 0.4414, 0.8044], ["O", 0.2161, 0.3377, 0.9076], ["Ga", 0.9543, 0.0355, 0.7796], ["O", 0.2185, 0.2598, 0.6978], ["O", 0.9987, 0.5774, 0.8552], ["Ga", 0.5568, 0.5674, 0.8832], ["O", 0.829, 0.1861, 0.9606], ["O", 0.8245, 0.9738, 0.7486], ["O", 0.2994, 0.8032, 0.8147], ["O", 0.6624, 0.3182, 0.9625], ["O", 0.9934, 0.6142, 0.6923], ["O", 0.5746, 0.7139, 0.7446], ["Ga", 0.522, 0.9712, 0.9014], ["Ga", 0.6667, 0.1586, 0.6657], ["O", 0.5701, 0.1007, 0.8184], ["O", 0.4786, 0.0209, 0.9625], ["Ta", 0.2874, 0.5114, 0.9314], ["O", 0.9571, 0.0937, 0.9102], ["O", 0.0026, 0.0227, 0.6457], ["O", 0.8417, 0.958, 0.8107], ["O", 0.7971, 0.6698, 0.7582], ["O", 0.9416, 0.2724, 0.7372], ["O", 0.912, 0.11, 0.6938], ["O", 0.2022, 0.0673, 0.915], ["O", 0.0309, 0.9283, 0.7725], ["O", 0.7785, 0.8028, 0.6953], ["O", 0.6959, 0.3648, 0.7504], ["Ta", 0.1502, 0.642, 0.6734], ["Ga", 0.4338, 0.5445, 0.7297], ["O", 0.7199, 0.6806, 0.9077], ["Ga", 0.6637, 0.6512, 0.6699], ["O", 0.6568, 0.3205, 0.6431], ["Ga", 0.1823, 0.3387, 0.8686], ["Ga", 0.1258, 0.1728, 0.9336], ["O", 0.1844, 0.8069, 0.6445], ["O", 0.3672, 0.6124, 0.7952], ["Ga", 0.9201, 0.4143, 0.8729], ["O", 0.7712, 0.3118, 0.6893], ["O", 0.4682, 0.6182, 0.9136], ["O", 0.3563, 0.4888, 0.8579]]}, "definitions": "The barrier for holes is the channel's valence edge less the insulator's, and that for electrons is the insulator's conduction edge less the channel's. By our own rule, the glass's valence edge passes over one filled level for every 20 anions, which in oxides usually puts it 0.2 to 0.7 eV under the highest, and with nitrogen can put it further. Its conduction edge passes over up to as many empty levels that are spread over fewer than ten atoms.", "run_times": ["r²SCAN and HSE06 on the channel's crystal (4 atoms): 11 s on 16 vCPUs (Intel Xeon).", "melt, quench and vibrations of the glass with PET-MAD, 6 runs (120 atoms): 2,611 to 5,065 s each on 4 vCPUs (AMD EPYC).", "r²SCAN relaxation of the glass in the DFT code, 6 runs (120 atoms): 136 to 478 s each on 16 vCPUs (AMD EPYC, Intel Xeon).", "levels of the glass in the DFT code, once with HSE06 and twice with dielectric-dependent PBE0, 6 runs (120 atoms): 366 to 683 s each on 16 vCPUs (AMD EPYC).", "melt and quench of the insulator on the channel with PET-MAD, 10 runs (302 atoms): 941 to 3,780 s each on 16 vCPUs (AMD EPYC, Intel Xeon).", "r²SCAN relaxation of the stack in the DFT code, 10 runs (392 atoms): 426 to 1,623 s each on 16 vCPUs (AMD EPYC, Intel Xeon)."]}